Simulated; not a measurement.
{"pair": "Se–Ba", "atomic_numbers": [34, 56], "series": ["Short-range repulsion between Se and another atom", "Short-range repulsion between Ba and another atom"], "about": "The energy of two neutral atoms as they're pushed together, over that of the separate atoms in the same method. It sets how an ion scatters and slows in plasma etching, sputtering and implantation. Each value is that of the lowest electronic state found with the nuclei at rest. A real collision can be too fast to stay in that state, and can eject electrons, and in a solid the neighbours change the last few eV.", "method": "All-electron calculations in PySCF, spin-unrestricted, with scalar relativity (spin-free X2C), Gaussian nuclei, density fitting and no spin–orbit coupling. The basis is Dyall's uncontracted all-electron triple-zeta one, to which we added even-tempered diffuse functions, and d and f functions in its gaps. It has no counterpoise correction. Of the functionals, r²SCAN is the main one, and only ωB97M-V has a term for dispersion.", "search": "At each distance r²SCAN searched the spins and the numbers of filled σ, π, δ and φ orbitals, in the like double-zeta basis, with real orbitals and the symmetry C2v. It moved one electron at a time, tried the neighbouring distances' configurations and orbitals, and tried opposite spins on the two atoms. The other methods ranked up to twelve of its configurations within 2 eV of its lowest, in that basis. Its own lowest few and each of theirs were then run in the triple-zeta basis, where each method gives its lowest. They all start from r²SCAN's orbitals, so they can miss a state that it puts higher or lacks, as where Hartree–Fock would part the two spins further, or slide into another of the same symmetry. No solution's stability was tested, so one may be a saddle point, and too high. For each free atom, up to eight within 2 eV were run in every method. A d-block atom was also run from every high-spin filling of its s and d orbitals, and of their hybrids. Under about 100 eV, Hartree–Fock then made a like search of its own for the pair, and gives the lower of its two results. MP2 and CCSD(T) weren't run on that search's states.", "correlated_methods": "CCSD(T) is unrestricted MP2 in the triple-zeta basis, plus the difference between CCSD(T) and MP2 in the double-zeta one, without its highest empty orbitals. For the pair it's the lowest over the configurations that are lowest in r²SCAN, ωB97M-V or MP2. A run with an amplitude over 0.6 has broken down, and isn't counted, for the pair or for an atom. CCSD(T) also needs the same Hartree–Fock determinant in both bases. So under 100 eV it isn't given where a jump in the difference between their MP2 correlation energies suggests otherwise, as at about 0.2% of points. MP2 and CCSD(T) correlate the outer 36 of the 90 electrons, and are given only at distances where a gap still lies between those and the rest. In MP2 tests of four heavy pairs that freeze shallow shells, that raised the repulsion by up to 4% at 20 to 110 eV, and by up to 16% at a few eV.", "formulas": "ZBL, Kr–C and Molière aren't calculations of this pair. They're the general screened Coulomb formulas that simulators of sputtering and implantation use, with the last two on Firsov's screening length, as in SDTrimSP's manual (Mutzke et al., report IPP 2019-02).", "numerical_checks": "A sample of 89 pairs was searched again, about twice as widely. Atoms with open d shells are the hardest to search, and there is one such atom in 39 of those pairs, and two in 14. Of the sample's 1845 distances, the second search was over 0.05 eV lower at 5 (at worst by 0.08 eV, for Mg–La at 2.2 Å, or 4% of its energy of 2.11 eV), and the first at 4 (at worst by 0.12 eV, for Br–Zr at 2 Å, or 7.1% of its energy of -1.67 eV). At 24 test geometries of 12 pairs, a much finer grid, exact integrals on the same density, and dropping fewer nearly dependent functions each moved r²SCAN's repulsion by at most 0.004 eV, and at most 0.7%.", "lab_check": "This sort of pair hasn't been checked against measurements, which we have only for pairs of noble gases. Pairs of noble gases missed our check against 26 curves of 14 pairs, which were fitted to the scattering of fast beams between 1954 and 1974, and mostly come from one review (Leonas, Sov. Phys. Usp. 15, 266 (1973)). At the middles of those curves, from 0.4 to 78 eV, r²SCAN's closest approach is off by a mean 5.4% (the mark was 5%, the signed mean is +3.7% and the worst 13%), CCSD(T)'s by 5.4% and the ZBL formula's by 9.7%. In its changes between pairs, of a mean 0.61 Å, r²SCAN is off by 21% (the mark was a third), with the right sign in 219 of the 222 over 0.1 Å.", "free_atoms_in_r²SCAN": {"Se": {"spin": 2, "highest_filled_level_eV": -5.98}, "Ba": {"spin": 0, "highest_filled_level_eV": -3.21}}, "energies_eV": [{"distance_Å": 0.3, "r²SCAN": 10987.0, "LDA": 10960.5, "PBE0": 10981.3, "ωB97M-V": 10987.7, "Hartree–Fock": 11002.2, "ZBL": 11477.2, "Kr–C": 10833.0, "Molière": 11542.7}, {"distance_Å": 0.35, "r²SCAN": 7477.6, "LDA": 7455.7, "PBE0": 7474.4, "ωB97M-V": 7479.8, "Hartree–Fock": 7497.0, "ZBL": 7677.7, "Kr–C": 7230.5, "Molière": 8064.8}, {"distance_Å": 0.4, "r²SCAN": 5150.5, "LDA": 5132.7, "PBE0": 5147.9, "ωB97M-V": 5152.1, "Hartree–Fock": 5166.4, "ZBL": 5316.5, "Kr–C": 4984.0, "Molière": 5809.8}, {"distance_Å": 0.45, "r²SCAN": 3637.6, "LDA": 3622.5, "PBE0": 3636.3, "ωB97M-V": 3639.7, "Hartree–Fock": 3655.0, "ZBL": 3784.5, "Kr–C": 3526.0, "Molière": 4277.2}, {"distance_Å": 0.5, "r²SCAN": 2662.5, "LDA": 2650.1, "PBE0": 2662.1, "ωB97M-V": 2665.1, "Hartree–Fock": 2679.0, "ZBL": 2755.2, "Kr–C": 2548.9, "Molière": 3199.6}, {"distance_Å": 0.6, "r²SCAN": 1529.9, "LDA": 1520.7, "PBE0": 1529.9, "ωB97M-V": 1533.1, "Hartree–Fock": 1544.5, "ZBL": 1538.7, "Kr–C": 1402.7, "Molière": 1852.1}, {"distance_Å": 0.7, "r²SCAN": 920.3, "LDA": 912.5, "PBE0": 920.3, "ωB97M-V": 922.8, "Hartree–Fock": 933.1, "MP2": 925.0, "CCSD(T)": 926.4, "ZBL": 905.7, "Kr–C": 813.9, "Molière": 1106.1}, {"distance_Å": 0.8, "r²SCAN": 556.8, "LDA": 550.8, "PBE0": 557.2, "ωB97M-V": 559.0, "Hartree–Fock": 567.9, "MP2": 560.0, "CCSD(T)": 561.4, "ZBL": 554.3, "Kr–C": 490.9, "Molière": 675.1}, {"distance_Å": 0.9, "r²SCAN": 350.3, "LDA": 345.7, "PBE0": 350.8, "ωB97M-V": 352.3, "Hartree–Fock": 359.3, "MP2": 352.8, "CCSD(T)": 354.0, "ZBL": 349.9, "Kr–C": 304.6, "Molière": 418.7}, {"distance_Å": 1.0, "r²SCAN": 230.4, "LDA": 226.7, "PBE0": 230.9, "ωB97M-V": 232.2, "Hartree–Fock": 238.1, "MP2": 232.4, "CCSD(T)": 233.5, "ZBL": 226.5, "Kr–C": 193.1, "Molière": 263.0}, {"distance_Å": 1.1, "r²SCAN": 156.0, "LDA": 152.8, "PBE0": 156.4, "ωB97M-V": 157.6, "Hartree–Fock": 162.8, "MP2": 157.6, "CCSD(T)": 158.6, "ZBL": 149.9, "Kr–C": 124.3, "Molière": 166.8}, {"distance_Å": 1.2, "r²SCAN": 106.9, "LDA": 104.2, "PBE0": 107.3, "ωB97M-V": 108.3, "Hartree–Fock": 112.8, "MP2": 108.2, "CCSD(T)": 109.2, "ZBL": 101.2, "Kr–C": 81.06, "Molière": 106.7}, {"distance_Å": 1.3, "r²SCAN": 73.06, "LDA": 70.85, "PBE0": 73.48, "ωB97M-V": 74.51, "Hartree–Fock": 78.28, "MP2": 74.18, "CCSD(T)": 75.04, "ZBL": 69.56, "Kr–C": 53.35, "Molière": 68.75}, {"distance_Å": 1.4, "r²SCAN": 49.61, "LDA": 47.7, "PBE0": 50.03, "ωB97M-V": 50.83, "Hartree–Fock": 54.37, "MP2": 50.37, "CCSD(T)": 51.21, "ZBL": 48.59, "Kr–C": 35.38, "Molière": 44.55}, {"distance_Å": 1.5, "r²SCAN": 33.53, "LDA": 31.41, "PBE0": 33.61, "ωB97M-V": 34.1, "Hartree–Fock": 37.74, "MP2": 33.8, "CCSD(T)": 34.58, "ZBL": 34.46, "Kr–C": 23.61, "Molière": 29.02}, {"distance_Å": 1.6, "r²SCAN": 22.04, "LDA": 20.27, "PBE0": 22.16, "ωB97M-V": 22.58, "Hartree–Fock": 25.95, "MP2": 22.69, "CCSD(T)": 23.22, "ZBL": 24.77, "Kr–C": 15.84, "Molière": 18.99}, {"distance_Å": 1.8, "r²SCAN": 8.241, "LDA": 7.052, "PBE0": 8.457, "ωB97M-V": 8.885, "Hartree–Fock": 11.81, "MP2": 8.974, "CCSD(T)": 9.46, "ZBL": 13.26, "Kr–C": 7.219, "Molière": 8.219}, {"distance_Å": 2.0, "r²SCAN": 1.09, "LDA": 0.27, "PBE0": 1.395, "ωB97M-V": 1.873, "Hartree–Fock": 4.368, "MP2": 1.926, "CCSD(T)": 2.337, "ZBL": 7.384, "Kr–C": 3.334, "Molière": 3.603}, {"distance_Å": 2.2, "r²SCAN": -2.469, "LDA": -3.085, "PBE0": -2.133, "ωB97M-V": -1.665, "Hartree–Fock": 0.483, "MP2": -1.64, "CCSD(T)": -1.3, "ZBL": 4.239, "Kr–C": 1.556, "Molière": 1.595}, {"distance_Å": 2.4, "r²SCAN": -4.051, "LDA": -4.534, "PBE0": -3.692, "ωB97M-V": -3.25, "Hartree–Fock": -1.368, "MP2": -3.227, "CCSD(T)": -2.965, "ZBL": 2.491, "Kr–C": 0.732, "Molière": 0.712}], "closest_approach": {"about": "The turning point of a head-on collision with that energy in the centre-of-mass frame, by interpolating each method's energies.", "values": [{"energy_eV": 1, "distance_Å": {"r²SCAN": 2.004, "LDA": 1.97, "PBE0": 2.017, "ωB97M-V": 2.038, "Hartree–Fock": 2.163, "MP2": 2.04, "CCSD(T)": 2.058, "ZBL": 2.759, "Kr–C": 2.317, "Molière": 2.316}, "formulas'_errors_in_%_of_r²SCAN's_distance": {"ZBL": 37.7, "Kr–C": 15.6, "Molière": 15.6}, "of_the_methods_but_Hartree–Fock": {"spread_in_%_of_r²SCAN's_distance": 4.4, "against_ZBL": "all stop the atoms closer together"}}, {"energy_eV": 3, "distance_Å": {"r²SCAN": 1.931, "LDA": 1.902, "PBE0": 1.941, "ωB97M-V": 1.957, "Hartree–Fock": 2.056, "MP2": 1.959, "CCSD(T)": 1.974, "ZBL": 2.329, "Kr–C": 2.028, "Molière": 2.045}, "formulas'_errors_in_%_of_r²SCAN's_distance": {"ZBL": 20.6, "Kr–C": 5.0, "Molière": 5.9}, "of_the_methods_but_Hartree–Fock": {"spread_in_%_of_r²SCAN's_distance": 3.7, "against_ZBL": "all stop the atoms closer together"}}, {"energy_eV": 10, "distance_Å": {"r²SCAN": 1.766, "LDA": 1.742, "PBE0": 1.769, "ωB97M-V": 1.777, "Hartree–Fock": 1.838, "MP2": 1.779, "CCSD(T)": 1.789, "ZBL": 1.895, "Kr–C": 1.717, "Molière": 1.753}, "formulas'_errors_in_%_of_r²SCAN's_distance": {"ZBL": 7.3, "Kr–C": -2.8, "Molière": -0.7}, "of_the_methods_but_Hartree–Fock": {"spread_in_%_of_r²SCAN's_distance": 2.7, "against_ZBL": "all stop the atoms closer together"}}, {"energy_eV": 30, "distance_Å": {"r²SCAN": 1.527, "LDA": 1.511, "PBE0": 1.528, "ωB97M-V": 1.532, "Hartree–Fock": 1.562, "MP2": 1.53, "CCSD(T)": 1.536, "ZBL": 1.541, "Kr–C": 1.441, "Molière": 1.492}, "formulas'_errors_in_%_of_r²SCAN's_distance": {"ZBL": 0.9, "Kr–C": -5.7, "Molière": -2.3}, "of_the_methods_but_Hartree–Fock": {"spread_in_%_of_r²SCAN's_distance": 1.7, "against_ZBL": "all stop the atoms closer together"}}, {"energy_eV": 100, "distance_Å": {"r²SCAN": 1.218, "LDA": 1.211, "PBE0": 1.219, "ωB97M-V": 1.221, "Hartree–Fock": 1.233, "MP2": 1.221, "CCSD(T)": 1.223, "ZBL": 1.203, "Kr–C": 1.151, "Molière": 1.215}, "formulas'_errors_in_%_of_r²SCAN's_distance": {"ZBL": -1.2, "Kr–C": -5.5, "Molière": -0.2}, "of_the_methods_but_Hartree–Fock": {"spread_in_%_of_r²SCAN's_distance": 1.1, "against_ZBL": "all stop the atoms farther apart"}}, {"energy_eV": 300, "distance_Å": {"r²SCAN": 0.936, "LDA": 0.933, "PBE0": 0.936, "ωB97M-V": 0.937, "Hartree–Fock": 0.943, "MP2": 0.938, "CCSD(T)": 0.939, "ZBL": 0.935, "Kr–C": 0.903, "Molière": 0.971}, "formulas'_errors_in_%_of_r²SCAN's_distance": {"ZBL": -0.1, "Kr–C": -3.5, "Molière": 3.8}, "of_the_methods_but_Hartree–Fock": {"spread_in_%_of_r²SCAN's_distance": 0.6, "against_ZBL": "they disagree on the sign"}}, {"energy_eV": 1000, "distance_Å": {"r²SCAN": 0.683, "LDA": 0.682, "PBE0": 0.683, "ωB97M-V": 0.684, "Hartree–Fock": 0.686, "ZBL": 0.681, "Kr–C": 0.661, "Molière": 0.72}, "formulas'_errors_in_%_of_r²SCAN's_distance": {"ZBL": -0.4, "Kr–C": -3.3, "Molière": 5.4}, "of_the_methods_but_Hartree–Fock": {"spread_in_%_of_r²SCAN's_distance": 0.3, "against_ZBL": "all stop the atoms farther apart"}}, {"energy_eV": 3000, "distance_Å": {"r²SCAN": 0.4803, "LDA": 0.4796, "PBE0": 0.4803, "ωB97M-V": 0.4805, "Hartree–Fock": 0.4813, "ZBL": 0.4863, "Kr–C": 0.4745, "Molière": 0.511}, "formulas'_errors_in_%_of_r²SCAN's_distance": {"ZBL": 1.2, "Kr–C": -1.2, "Molière": 6.5}, "of_the_methods_but_Hartree–Fock": {"spread_in_%_of_r²SCAN's_distance": 0.2, "against_ZBL": "all stop the atoms closer together"}}]}, "momentum_transfer_cross_section": {"about": "The classical scattering integral of 1 − cos θ over the impact area, at that energy in the centre-of-mass frame, by our own quadrature. A calculated curve counts only where it's positive, so the pair's attraction is left out. The nuclear stopping is the energy that the moving atom loses to one at rest, integrated over the impact area, and so is that area times half its loss in a head-on collision. It's for the elements' mean masses, and leaves out electronic stopping.", "values": [{"energy_eV": 100, "area_Å²": {"r²SCAN": 5.46, "LDA": 5.38, "PBE0": 5.46, "ωB97M-V": 5.49, "Hartree–Fock": 5.61, "MP2": 5.48, "CCSD(T)": 5.5, "ZBL": 5.27, "Kr–C": 4.77, "Molière": 5.24}, "formulas'_errors_in_%_of_r²SCAN's_area": {"ZBL": -3.4, "Kr–C": -12.6, "Molière": -3.9}, "nuclear_stopping": {"Se on Ba": {"energy_in_the_laboratory_eV": 158, "eV_Å²": {"r²SCAN": 398.0, "ZBL": 385.0}}, "Ba on Se": {"energy_in_the_laboratory_eV": 274, "eV_Å²": {"r²SCAN": 693.0, "ZBL": 669.0}}}}, {"energy_eV": 300, "area_Å²": {"r²SCAN": 3.33, "LDA": 3.3, "PBE0": 3.34, "ωB97M-V": 3.35, "Hartree–Fock": 3.39, "MP2": 3.35, "CCSD(T)": 3.35, "ZBL": 3.25, "Kr–C": 3.03, "Molière": 3.45}, "formulas'_errors_in_%_of_r²SCAN's_area": {"ZBL": -2.4, "Kr–C": -9.2, "Molière": 3.6}, "nuclear_stopping": {"Se on Ba": {"energy_in_the_laboratory_eV": 473, "eV_Å²": {"r²SCAN": 730.0, "ZBL": 712.0}}, "Ba on Se": {"energy_in_the_laboratory_eV": 822, "eV_Å²": {"r²SCAN": 1270.0, "ZBL": 1240.0}}}}, {"energy_eV": 1000, "area_Å²": {"r²SCAN": 1.8, "LDA": 1.79, "PBE0": 1.8, "ωB97M-V": 1.8, "Hartree–Fock": 1.82, "ZBL": 1.79, "Kr–C": 1.68, "Molière": 1.99}, "formulas'_errors_in_%_of_r²SCAN's_area": {"ZBL": -0.8, "Kr–C": -6.5, "Molière": 10.3}, "nuclear_stopping": {"Se on Ba": {"energy_in_the_laboratory_eV": 1575, "eV_Å²": {"r²SCAN": 1310.0, "ZBL": 1300.0}}, "Ba on Se": {"energy_in_the_laboratory_eV": 2739, "eV_Å²": {"r²SCAN": 2290.0, "ZBL": 2270.0}}}}, {"energy_eV": 3000, "area_Å²": {"r²SCAN": 0.941, "LDA": 0.938, "PBE0": 0.941, "ωB97M-V": 0.942, "Hartree–Fock": 0.946, "ZBL": 0.949, "Kr–C": 0.901, "Molière": 1.06}, "formulas'_errors_in_%_of_r²SCAN's_area": {"ZBL": 0.9, "Kr–C": -4.2, "Molière": 13.1}, "nuclear_stopping": {"Se on Ba": {"energy_in_the_laboratory_eV": 4725, "eV_Å²": {"r²SCAN": 2060.0, "ZBL": 2080.0}}, "Ba on Se": {"energy_in_the_laboratory_eV": 8217, "eV_Å²": {"r²SCAN": 3580.0, "ZBL": 3620.0}}}}]}, "electronic_states": {"about": "In r²SCAN. The screening is the energy as a share of the bare nuclei's repulsion. The spin is the excess of electrons with one spin over those with the other, or 2S. Where S² is well over S(S + 1), the determinant mixes several spin states, and its spin needn't be the true ground state's. Other methods' spins are given where their lowest configuration's differs. A dipole is positive if the second atom's end is. The next configuration's energy is over the lowest's, and is given only where one that was run lies within 1 eV. It has to differ in its numbers of σ, π, δ or φ electrons, or of doubly filled orbitals.", "values": [{"distance_Å": 0.3, "screening": 0.12, "electrons": "32 σ, 38 π, 16 δ, 4 φ", "spin": 2, "S²": 2.01, "highest_filled_level_eV": -3.95, "dipole_D": -1.8, "starts_tried": 10}, {"distance_Å": 0.35, "screening": 0.0955, "electrons": "32 σ, 38 π, 16 δ, 4 φ", "spin": 2, "S²": 2.01, "highest_filled_level_eV": -2.95, "dipole_D": -2.22, "starts_tried": 12}, {"distance_Å": 0.4, "screening": 0.0751, "electrons": "34 σ, 36 π, 16 δ, 4 φ", "spin": 0, "S²": 0.0, "highest_filled_level_eV": -4.1, "dipole_D": -0.55, "starts_tried": 16}, {"distance_Å": 0.45, "screening": 0.0597, "electrons": "34 σ, 36 π, 16 δ, 4 φ", "spin": 0, "S²": 0.0, "highest_filled_level_eV": -3.37, "dipole_D": -1.74, "starts_tried": 20}, {"distance_Å": 0.5, "screening": 0.0486, "electrons": "35 σ, 36 π, 16 δ, 3 φ", "spin": 2, "S²": 2.0, "highest_filled_level_eV": -3.41, "dipole_D": -0.1, "spin_in_other_methods": {"Hartree–Fock": 6}, "next_configuration_eV": 0.15, "starts_tried": 40}, {"distance_Å": 0.6, "screening": 0.0335, "electrons": "36 σ, 38 π, 14 δ, 2 φ", "spin": 6, "S²": 12.01, "highest_filled_level_eV": -3.28, "dipole_D": 0.51, "starts_tried": 31}, {"distance_Å": 0.7, "screening": 0.0235, "electrons": "36 σ, 40 π, 14 δ", "spin": 2, "S²": 2.02, "highest_filled_level_eV": -3.52, "dipole_D": 0.14, "starts_tried": 24}, {"distance_Å": 0.8, "screening": 0.0162, "electrons": "36 σ, 40 π, 14 δ", "spin": 2, "S²": 2.0, "highest_filled_level_eV": -3.08, "dipole_D": 1.01, "next_configuration_eV": 0.72, "starts_tried": 20}, {"distance_Å": 0.9, "screening": 0.0115, "electrons": "36 σ, 40 π, 14 δ", "spin": 2, "S²": 2.0, "highest_filled_level_eV": -2.92, "dipole_D": 1.87, "next_configuration_eV": 0.7, "starts_tried": 17}, {"distance_Å": 1.0, "screening": 0.0084, "electrons": "36 σ, 40 π, 14 δ", "spin": 2, "S²": 2.0, "highest_filled_level_eV": -2.57, "dipole_D": 2.39, "next_configuration_eV": 0.65, "starts_tried": 16}, {"distance_Å": 1.1, "screening": 0.00626, "electrons": "36 σ, 40 π, 14 δ", "spin": 2, "S²": 2.0, "highest_filled_level_eV": -2.17, "dipole_D": 2.42, "next_configuration_eV": 0.59, "starts_tried": 16}, {"distance_Å": 1.2, "screening": 0.00468, "electrons": "36 σ, 40 π, 14 δ", "spin": 2, "S²": 2.0, "highest_filled_level_eV": -1.83, "dipole_D": 2.28, "next_configuration_eV": 0.14, "starts_tried": 18}, {"distance_Å": 1.3, "screening": 0.00346, "electrons": "37 σ, 40 π, 13 δ", "spin": 2, "S²": 2.0, "highest_filled_level_eV": -2.69, "dipole_D": 1.27, "next_configuration_eV": 0.41, "starts_tried": 15}, {"distance_Å": 1.4, "screening": 0.00253, "electrons": "37 σ, 40 π, 13 δ", "spin": 2, "S²": 2.0, "highest_filled_level_eV": -2.51, "dipole_D": 1.74, "spin_in_other_methods": {"LDA": 0, "ωB97M-V": 0, "MP2": 0, "CCSD(T)": 0}, "next_configuration_eV": 0.56, "starts_tried": 16}, {"distance_Å": 1.5, "screening": 0.00183, "electrons": "38 σ, 40 π, 12 δ", "spin": 0, "S²": 0.0, "highest_filled_level_eV": -2.65, "dipole_D": 2.12, "next_configuration_eV": 0.02, "starts_tried": 15}, {"distance_Å": 1.6, "screening": 0.00129, "electrons": "38 σ, 40 π, 12 δ", "spin": 0, "S²": 0.36, "highest_filled_level_eV": -2.69, "dipole_D": 1.36, "spin_in_other_methods": {"Hartree–Fock": 2}, "next_configuration_eV": 0.28, "starts_tried": 12}, {"distance_Å": 1.8, "screening": 0.000541, "electrons": "38 σ, 40 π, 12 δ", "spin": 0, "S²": 0.0, "highest_filled_level_eV": -2.6, "dipole_D": 2.91, "next_configuration_eV": 0.64, "starts_tried": 12}, {"distance_Å": 2.0, "screening": 7.95e-05, "electrons": "38 σ, 40 π, 12 δ", "spin": 0, "S²": 0.0, "highest_filled_level_eV": -3.16, "dipole_D": 4.91, "starts_tried": 12}, {"distance_Å": 2.2, "screening": -0.000198, "electrons": "38 σ, 40 π, 12 δ", "spin": 0, "S²": 0.0, "highest_filled_level_eV": -3.6, "dipole_D": 7.08, "starts_tried": 14}, {"distance_Å": 2.4, "screening": -0.000355, "electrons": "38 σ, 40 π, 12 δ", "spin": 0, "S²": 0.0, "highest_filled_level_eV": -3.85, "dipole_D": 8.94, "starts_tried": 14}]}, "convergence_with_the_basis": [{"distance_Å": 0.5, "r²SCAN_eV": {"double_zeta": 2698.1, "triple_zeta": 2662.5, "quadruple_zeta": 2650.8}, "triple_over_quadruple_in_%": 0.4}, {"distance_Å": 0.9, "r²SCAN_eV": {"double_zeta": 354.5, "triple_zeta": 350.3, "quadruple_zeta": 349.0}, "triple_over_quadruple_in_%": 0.4}, {"distance_Å": 1.5, "r²SCAN_eV": {"double_zeta": 33.8, "triple_zeta": 33.53, "quadruple_zeta": 33.41}, "triple_over_quadruple_in_%": 0.4}, {"distance_Å": 2.0, "r²SCAN_eV": {"double_zeta": 1.181, "triple_zeta": 1.09, "quadruple_zeta": 1.07}, "triple_over_quadruple_in_%": 1.8}], "against_VASP": {"about": "How close VASP's PAW files can come. These are other runs than those above: r²SCAN without spin and with Fermi smearing of 0.3 eV, for the pair and its atoms, so that both codes treat spin and occupations alike. The values are free energies. VASP had its PBE-made files, a cubic box of 11 Å and the stated cutoff. Its error is against PySCF with all electrons, and includes those of its frozen cores, its overlapping spheres, its cutoff and its box, and that of PySCF's basis. The box's reached 3.5% in tests with Cs, at 3 eV. VASP's error is given as a percentage only where the all-electron repulsion is over 3 eV. A null is a run that didn't converge or finish, as VASP's may not where its spheres overlap far.", "values": [{"distance_Å": 1.0, "all_electrons_eV": 230.4, "VASP_eV": {"Se and Ba_sv at 400 eV": 205.6, "Se_sv_GW and Ba_sv_GW at 900 eV": 287.7}, "error_in_%": {"Se and Ba_sv at 400 eV": -10.7, "Se_sv_GW and Ba_sv_GW at 900 eV": 24.9}}, {"distance_Å": 1.1, "all_electrons_eV": 155.9, "VASP_eV": {"Se and Ba_sv at 400 eV": 149.6, "Se_sv_GW and Ba_sv_GW at 900 eV": 184.3}, "error_in_%": {"Se and Ba_sv at 400 eV": -4.0, "Se_sv_GW and Ba_sv_GW at 900 eV": 18.2}}, {"distance_Å": 1.2, "all_electrons_eV": 106.7, "VASP_eV": {"Se and Ba_sv at 400 eV": 107.8, "Se_sv_GW and Ba_sv_GW at 900 eV": 118.7}, "error_in_%": {"Se and Ba_sv at 400 eV": 1.0, "Se_sv_GW and Ba_sv_GW at 900 eV": 11.3}}, {"distance_Å": 1.3, "all_electrons_eV": 72.98, "VASP_eV": {"Se and Ba_sv at 400 eV": 76.67, "Se_sv_GW and Ba_sv_GW at 900 eV": 77.34}, "error_in_%": {"Se and Ba_sv at 400 eV": 5.1, "Se_sv_GW and Ba_sv_GW at 900 eV": 6.0}}, {"distance_Å": 1.4, "all_electrons_eV": 49.56, "VASP_eV": {"Se and Ba_sv at 400 eV": 53.71, "Se_sv_GW and Ba_sv_GW at 900 eV": 51.02}, "error_in_%": {"Se and Ba_sv at 400 eV": 8.4, "Se_sv_GW and Ba_sv_GW at 900 eV": 2.9}}, {"distance_Å": 1.5, "all_electrons_eV": 33.21, "VASP_eV": {"Se and Ba_sv at 400 eV": 36.97, "Se_sv_GW and Ba_sv_GW at 900 eV": 33.74}, "error_in_%": {"Se and Ba_sv at 400 eV": 11.3, "Se_sv_GW and Ba_sv_GW at 900 eV": 1.6}}, {"distance_Å": 1.6, "all_electrons_eV": 21.81, "VASP_eV": {"Se and Ba_sv at 400 eV": 24.92, "Se_sv_GW and Ba_sv_GW at 900 eV": 22.04}, "error_in_%": {"Se and Ba_sv at 400 eV": 14.3, "Se_sv_GW and Ba_sv_GW at 900 eV": 1.1}}, {"distance_Å": 1.8, "all_electrons_eV": 8.079, "VASP_eV": {"Se and Ba_sv at 400 eV": 9.955, "Se_sv_GW and Ba_sv_GW at 900 eV": 8.179}, "error_in_%": {"Se and Ba_sv at 400 eV": 23.2, "Se_sv_GW and Ba_sv_GW at 900 eV": 1.2}}, {"distance_Å": 2.0, "all_electrons_eV": 1.022, "VASP_eV": {"Se and Ba_sv at 400 eV": 2.057, "Se_sv_GW and Ba_sv_GW at 900 eV": 1.103}}, {"distance_Å": 2.2, "all_electrons_eV": -2.513, "VASP_eV": {"Se and Ba_sv at 400 eV": -1.939, "Se_sv_GW and Ba_sv_GW at 900 eV": -2.434}}]}, "run_times": ["a free atom's levels in PySCF, in r²SCAN and then Hartree–Fock, to choose its frozen core, 2 runs (1 atoms): 6 to 7 s each on 16 vCPUs (AMD EPYC).", "all-electron runs of a free atom in PySCF: a search of its configurations in r²SCAN, and then LDA, PBE0, ωB97M-V, Hartree–Fock, MP2 and CCSD(T), 2 runs (1 atoms): 25 to 74 s each on 16 vCPUs (AMD EPYC, Intel Xeon).", "all-electron runs of the pair at each distance in PySCF: a search of its configurations in r²SCAN, and then LDA, PBE0, ωB97M-V, Hartree–Fock, MP2 and CCSD(T) (2 atoms): 5,275 s on 32 vCPUs (Intel Xeon).", "a search of the pair's configurations, in all-electron Hartree–Fock in PySCF (2 atoms): 3,651 s on 16 vCPUs (Intel Xeon).", "all-electron r²SCAN single points without spin in PySCF, of the pair and its atoms (2 atoms): 128 s on 16 vCPUs (AMD EPYC)."]}